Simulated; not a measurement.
{"formula": "CsK2RuCl8", "space_group": "P2/m", "property": "Mössbauer parameters", "of": {"nucleus": "99Ru"}, "method": {"name": "r²SCAN+rVV10", "program": "dft", "known_error": "In our tests its isomer shifts missed 11 measured ones by 0.06 mm/s on average, of a range of 1.9."}, "notes": ["The parameters are for atoms at rest. Velocities are for the γ ray of 89.4 keV. The coupling is eQVzz, for the excited level's tabulated quadrupole moment Q of +231 mb (Stone, IAEA, INDC(NDS)-0833, 2021).", "The hyperfine field rests on the calculated magnetic order, leaves out its orbital and dipolar parts, which can be as large, and isn't given as a value. In our tests on two oxides, with parallel spins, it was 0.9 and 2.9 times the measured one.", "The isomer shift is against Ru metal, from the density at the nucleus by a straight line that is fitted to the measured shifts of 11 sites. Four of those are complex ions, which we calculated in salts of our own choice. We haven't compared this nucleus's calculated couplings with measured ones.", "The gradients are those of the magnetic state, whose order, uneven filling of the orbitals or slight distortion can give a site a gradient or an asymmetry that the structure's symmetry forbids.", "The gradient at Ru depends on how its open d shell is filled, which spin–orbit coupling, left out here, can change. In our tests on four salts of Fe with nearly degenerate d orbitals, the splittings were mostly 1.6 to 3 times too large.", "The remaining notes are on the crystal's structure and ground state.", "Without a U, r²SCAN+rVV10 can turn an insulating oxide or halide with moments into a metal.", "r²SCAN+rVV10 can give a metal moments that are too large, or that the real one lacks, and can choose the wrong order."], "caution": "The crystal's structure or ground state is in some doubt; see the notes after the results.", "structure": {"cell": {"a": 5.591, "b": 6.661, "c": 9.048, "beta": 107.14}, "sites": [["Cs", "1a", 0, 0, 0], ["K", "2n", 0.3475, 0.5, 0.6876], ["Ru", "1c", 0, 0, 0.5], ["Cl", "2m", 0.3501, 0, 0.7219], ["Cl", "2n", 0.2462, 0.5, 0.002], ["Cl", "4o", 0.1717, 0.2469, 0.3798]], "relaxed_in": "r²SCAN+rVV10", "starting_structure": "a calculated one from the Alexandria database"}, "values": {"sites": {"Ru": {"isomer_shift_mm_per_s": -0.39, "quadrupole_coupling_mm_per_s": 1.6, "Vzz_1e21_V_per_m2": 20.6, "asymmetry": 0.05, "Vzz_axis": "at 45° to its shortest bond (to Cl)", "contact_hyperfine_field_T": null}}}, "ground_state": {"method": "r²SCAN+rVV10", "program": "dft", "energy_above_hull_meV_per_atom": 50, "magnetic_order": "ferrimagnetic", "kind_of_order_is_decided_in_this_method": false}, "notes_on_the_results": {"notes": ["At Ru the calculation gives a contact hyperfine field of −32.3 to +32.3 T, counted as positive along the crystal's net spin moment.", "By Löwdin's projections, Ru's d orbitals hold 6.55 electrons, and dxy + dx²−y² − (dxz + dyz)/2 − dz² is +0.59, with z along the axis of Vzz. These counts move charge from anions to cations, so they compare only between sites with like neighbours, and to about 0.03 electron. A positive imbalance makes Vzz more positive, but uneven p orbitals, which aren't counted, often outweigh it.", "The remaining notes are on the crystal's structure and ground state.", "The ground state leaves out spin–orbit coupling, which is strong on Ru, and can change or remove the moments, and with them the order and any gap."]}, "run_times": {"this_property": ["r²SCAN+rVV10 single point with electric field gradients, 2 runs (24 atoms, spin-polarised): 89 s (288 k-points) and 2.3 min (160 k-points) on 16 vCPUs.", "r²SCAN+rVV10 single point (24 atoms, 168 k-points, spin-polarised): 3.9 min on 16 vCPUs (Intel Xeon).", "Together these used 2.0 vCPU-hours."]}}